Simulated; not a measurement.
{"formula": "RbKCo2Cl8", "space_group": "P-1", "property": "relaxed structure and formation energy", "method": {"name": "r²SCAN+U+rVV10 (U = 2.3 eV on Co)", "program": "dft", "known_error": "On oxides and halides with a U in our tests, it missed measured formation enthalpies by 0.03 eV per atom and volumes by 2% on average. Its competing phases and elements may have used any of our builds. Put on one zero, their energies agreed within 0.13 meV per atom in nine of ten, but about one magnetic run in fifty ended in another state."}, "notes": ["A learned potential took the relaxation's first steps, and DFT finished it. No distortion of lower symmetry was looked for, except any that an order of spins or orbitals brings, so the crystal may be unstable against one.", "The hull is built from a list of measured and predicted phases of these elements, in the same method. Most of those were relaxed by a learned potential and then loosely by DFT, which in a few left the potential's cell as it was.", "The energies of the metals with a U, and of O₂, F₂ and Cl₂, each have a shift that is fitted to measured formation enthalpies.", "A label such as Cl1 counts that element's sites, in the structure's order.", "The formation energy is relative to bcc Rb, bcc K, Co's fitted energy and Cl₂'s fitted energy.", "Our list of phases has no other structure of this formula, so none was compared.", "Its gap is called direct or indirect in the zone of the magnetic cell, which is twice as large as the crystal's primitive cell and folds its bands.", "In our tests on five chlorides and bromides, the gap in r²SCAN with a U was up to 1.5 eV too narrow.", "r²SCAN+U+rVV10 can choose the wrong magnetic order, or give one to a crystal that really has none.", "With a U, an order of the d orbitals can distort a crystal far more than it really does."], "caution": "Some of these results are doubtful; see the notes after them.", "structure": {"cell": {"a": 6.529, "b": 6.611, "c": 9.754, "alpha": 90.22, "beta": 109.54, "gamma": 118.44}, "sites": [["Rb", "1a", 0, 0, 0], ["K", "1g", 0, 0.5, 0.5], ["Co", "2i", 0.491, 0.7468, 0.2265], ["Cl", "2i", 0.1151, 0.1603, 0.6923], ["Cl", "2i", 0.2699, 0.4375, 0.3037], ["Cl", "2i", 0.3185, 0.6613, 0.986], ["Cl", "2i", 0.4906, 0.052, 0.3104]], "relaxed_in": "r²SCAN+U+rVV10 (U = 2.3 eV on Co)", "before_relaxation": {"source": "a calculated one from the Alexandria database", "space_group": "R-3", "cell": {"a": 6.832, "c": 28.689}, "sites": [["Rb", "3a", 0, 0, 0], ["K", "3b", 0, 0, 0.5], ["Co", "6c", 0, 0, 0.257], ["Cl", "6c", 0, 0, 0.3327], ["Cl", "18f", 0.0081, 0.3937, 0.4343]]}}, "values": {"formation_energy_eV_per_atom": -1.235, "energy_above_hull_meV_per_atom": 84, "band_gap_eV": 1.47, "gap_is_direct": false, "least_direct_gap_eV": 1.48, "density_g_per_cm3": 2.55, "volume_Å3_per_atom": 28.5, "magnetic_order": "antiferromagnetic", "kind_of_order_is_decided_in_this_method": true, "net_moment_μB_per_formula_unit": 0.0, "dimensions_of_bonding": 3, "is_polar": false, "nearest_neighbours_Å": {"Co–Cl": 2.17, "K–Cl": 3.12, "Rb–Cl": 3.39}, "neighbours": {"Rb": "12 Cl at 3.39 to 3.87 Å [RbCl₁₂ cuboctahedron]", "K": "6 Cl (2 at 3.12, 2 at 3.13 and 2 at 3.14 Å) [KCl₆ octahedron, angles 86 to 94°]", "Co": "4 Cl (1 at 2.17 and 3 at 2.18 Å) [CoCl₄ tetrahedron]", "Cl1, Cl2 and Cl4": "1 Co at 2.18 Å, 1 K at 3.12 to 3.14 Å and 1 Rb at 3.39 to 3.46 Å", "Cl3": "1 Co at 2.17 Å and 3 Rb (1 at 3.74, 1 at 3.86 and 1 at 3.87 Å)"}, "lowest_mixture_of_other_formulas": [{"formula": "KCoCl3", "space_group": "Pnma", "share_of_atoms": 0.417, "formation_energy_eV_per_atom": -1.556, "structure_is_by_analogy": true}, {"formula": "RbCl3", "space_group": "Pnma", "share_of_atoms": 0.333, "formation_energy_eV_per_atom": -1.216, "structure_is_by_analogy": true}, {"formula": "CoCl2", "space_group": "R-3m", "share_of_atoms": 0.25, "formation_energy_eV_per_atom": -1.06, "structure_is_from": "the Materials Project"}], "energy_above_that_mixture_meV_per_atom": 84}, "notes_on_the_results": {"notes": ["The crystal's relaxation began in space group R-3 with 12 atoms in the primitive cell, and didn't keep that symmetry.", "Occupations of the d shells' natural orbitals, out of 1 for each spin, with U = 2.3 eV on Co: Co, majority 1.00 × 5 and minority 1.00, 0.36 × 2, 0.21, 0.19.", "The electrons with a U may settle in several states, and this is the lowest that a search found in this cell. The orbitals with a U have less symmetry than the starting structure, and the atoms were free to follow."]}, "run_times": {"relaxation_and_ground_state": ["The learned potential PET-OMat, first guess at the structure, which DFT may not use (12 atoms): 12 s on 4 vCPUs (AMD EPYC).", "r²SCAN+U+rVV10 single point (12 atoms, 32 k-points, spin-polarised): 2.4 min on 4 vCPUs (Intel Xeon).", "r²SCAN+U+rVV10 search for the lowest filling of the orbitals, 2 runs (12 atoms, spin-polarised, light settings): 4.3 min (16 k-points) and 6.5 min (12 k-points) on 4 vCPUs (Intel Xeon).", "r²SCAN+U+rVV10 search for the lowest filling of the orbitals (24 atoms, 8 k-points, spin-polarised, light settings): 33 s on 16 vCPUs (Intel Xeon).", "r²SCAN+U+rVV10 single point, 8 runs (12 atoms): from 13 s (18 k-points, light settings) to 55 s (32 k-points, spin-polarised) on 4 vCPUs (Intel Xeon), summing to 4.3 min.", "r²SCAN+U+rVV10 single point, 26 runs (spin-polarised): from 7 s (12 atoms, 24 k-points, light settings) to 55 s (12 atoms, 32 k-points) on 16 vCPUs, summing to 7.1 min.", "r²SCAN+U+rVV10 relaxation, 2 runs (12 atoms, 32 k-points, spin-polarised): 18 s (6 steps) and 23 s (7 steps) on 16 vCPUs (Intel Xeon).", "r²SCAN+U+rVV10 single point with band energies, 3 runs (24 atoms, 60 k-points, spin-polarised): from 53 s (bands at 15 k-points) to 2.1 min (bands at 38 k-points) on 16 vCPUs (Intel Xeon), summing to 4.6 min.", "Together these used 4.6 vCPU-hours."]}}